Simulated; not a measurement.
{"formula": "Hf2SnP", "space_group": "R3m", "property": "Mössbauer parameters", "of": {"nucleus": "119Sn"}, "method": {"name": "r²SCAN", "program": "dft", "known_error": "In our tests its isomer shifts missed 27 measured ones by 0.12 mm/s on average, and its splittings were typically a quarter off, and too large for tin(II)."}, "notes": ["The parameters are for atoms at rest. Velocities are for the γ ray of 23.87 keV. The splitting has the sign of eQVzz, for the excited level's tabulated quadrupole moment Q of −132 mb (Stone, IAEA, INDC(NDS)-0833, 2021).", "The isomer shift is against CaSnO₃ or SnO₂, from the density at the nucleus by a straight line that is fitted to the measured shifts of 27 sites. How well it ranks similar crystals hasn't been tested.", "Spin–orbit coupling is left out, which can move the gradients at and beside Hf and Sn. In our tests it moved some heavy elements' by next to nothing, and Bi's in Bi₂Se₃ by over half.", "The remaining notes are on the crystal's structure and ground state.", "r²SCAN puts grey tin, the reference for Sn, about 0.1 eV per atom too far below white tin, the metal (against the real difference in Mehl et al., arXiv:2010.07168). So a metal's formation energy can be about 0.1 eV too high for each Sn atom, as our fit to measured intermetallics also finds, with a wide scatter. That changes its energy above the hull only where elemental Sn is a competing phase."], "structure": {"cell": {"a": 3.573, "c": 22.163}, "sites": [["Hf", "3a", 0, 0, 0], ["Hf", "3a", 0, 0, 0.2008], ["Sn", "3a", 0, 0, 0.4324], ["P", "3a", 0, 0, 0.6009]], "relaxed_in": "r²SCAN", "starting_structure": "a calculated one from the Alexandria database"}, "values": {"sites": {"Sn": {"isomer_shift_mm_per_s": 1.98, "quadrupole_splitting_mm_per_s": 1.89, "Vzz_1e21_V_per_m2": -22.8, "asymmetry": 0, "Vzz_axis": "along c"}}}, "ground_state": {"method": "r²SCAN", "program": "dft", "energy_above_hull_meV_per_atom": 84, "magnetic_order": "none"}, "notes_on_the_results": {"notes": ["By Löwdin's projections, Sn's valence shell holds 1.40 s and 2.84 p electrons, of which the p orbital along the axis of Vzz holds 1.15 electrons, and the two across it 0.85 each on average. These counts move charge from anions to cations, so they compare only between sites with like neighbours, and to about 0.03 electron. In our tests such counts followed large changes of a gradient, but not always those of about 10%. In a few test crystals an s electron was worth about +3.6 mm/s of shift, and a p electron −0.4."]}, "run_times": {"this_property": ["r²SCAN single point with electric field gradients, 2 runs (4 atoms): 20 s (6,125 k-points) and 55 s (16,000 k-points) on 16 vCPUs (Intel Xeon).", "r²SCAN single point (4 atoms, 2,700 k-points): 34 s on 4 vCPUs (AMD EPYC).", "Together these used 22 vCPU-minutes."]}}